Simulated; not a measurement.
{"series": "Mo(110) | about 7.5 C atoms per nm² | another conductor", "what_changes": "that conductor, and with it the match of the lattices", "about": "These values are gathered from the members' own records, and the series may have further members that aren't given here. A pair of members is compared in the methods that have both. The methods disagree on it if two put it in opposite orders, each by more than any stated margin, and it's otherwise too close to tell if one is within that margin. Signs are counted likewise. A percentage is null where the mean size is within the margin. Agreement between methods doesn't show that they're right.", "quantities": [{"quantity": "the specific resistance at 300 K, in fΩ m²", "methods_and_checks": ["Landauer transmission at zero bias between perfect leads, by plane-wave DFT, with every method on one structure. The value is 1/G − (1/G₁ + 1/G₂)/2, where G₁ and G₂ are the ballistic conductances of the two leads alone. A join with foreign atoms is in the lowest form that was found with the conductors' faces free to rearrange, and not as a process would leave it. Leads of one conductor are aligned or twinned, so their clean join has no ordinary grain boundary and little or no resistance, whereas two conductors' has its own. Its values can differ twofold between nearly tied forms, or between repeats. This method missed its lab check. On sharp joins of 27 pairs of elemental metals, the main method differed from the resistances measured in cold, mostly sputtered multilayers by a factor of 1.8 on average, with 16 too high, and several off by over threefold. A magnet counted by a quarter of the sum of its two spins' resistances. Without the 4 pairs that mix most in those samples the mean factor was 1.6. Where two pairs' measurements differ by over 75%, it ordered them rightly 83% of the time. Through a layer of h-BN it was many orders of magnitude under the one measurement, whose transferred sheet may not have been in clean contact. We found no usable measurement for a conducting liner, a residue or a compound's join."], "members": [{"member": "Cu(111)", "note": "It has 7.8 per nm². 11:14 cells of Mo:Cu, with their closest rows 4° apart and strains of up to 1.7%. From the bottom up, the repeat's layers of atoms around the C are 11 Mo / 11 Mo / 4 C / 10 Mo + 1 C / 1 C / 14 Cu / 14 Cu, with 2.2, 1.4, 1.0, 0.8, 1.5 and 2.1 Å between their mean heights. The plane there that the fewest bonds between the leads' atoms cross has 63% as many as in the lower crystal, counting a bond as fading from 2.77 to 3.09 Å. Other forms, in r²SCAN: 1.41 (0.00 J/m² higher) and 1.44 (0.02 J/m² higher).", "r²SCAN": 1.2, "PBEsol": 1.16, "LAK": 1.25}, {"member": "C54 TiSi2(001)", "note": "It has 7.7 per nm². 4:11 cells of TiSi2:Mo, with their closest rows 13° apart and strains of up to 2.0%. From the bottom up, the repeat's layers of atoms around the C are 8 Si + 4 Ti / 10 Mo + 3 C / 3 C / 11 Mo / 11 Mo, with 2.2, 0.9, 1.5 and 2.2 Å between their mean heights. The plane there that the fewest bonds between the leads' atoms cross has 63% as many as in the lower crystal, counting a bond as fading from 2.8 to 3.12 Å. Other forms, in r²SCAN: 2.16 (0.01 J/m² higher) and 1.92 (0.02 J/m² higher).", "r²SCAN": 1.99, "PBEsol": 1.95, "LAK": 2.02}, {"member": "Mo(110)", "note": "It has 7.1 per nm². From the bottom up, the repeat's layers of atoms around the C are 8 Mo / 8 Mo / 4 C / 8 Mo / 8 Mo, with 2.3, 1.3, 1.3 and 2.3 Å between their mean heights. The plane there that the fewest bonds between the leads' atoms cross has 41% as many as in the lower crystal, counting a bond as fading from 2.81 to 3.14 Å."}, {"member": "NiAl(110)", "note": "It has 7.5 per nm². 9:6 cells of Mo:NiAl, with their closest rows 16° apart and strains of up to 2.5%. From the bottom up, the repeat's layers of atoms around the C are 9 Mo / 9 Mo / 4 C / 9 Mo / 1 C / 6 Al + 6 Ni / 6 Al + 6 Ni, with 2.2, 1.2, 1.2, 1.0, 1.3 and 2.1 Å between their mean heights. The plane there that the fewest bonds between the leads' atoms cross has 69% as many as in the lower crystal, counting a bond as fading from 2.79 to 3.12 Å. Other forms, in r²SCAN: 1.38 (0.02 J/m² higher) and 1.36 (0.05 J/m² higher).", "r²SCAN": 1.4, "PBEsol": 1.34, "LAK": 1.48}, {"member": "Ru(0001)", "note": "It has 7.2 per nm². 14:15 cells of Mo:Ru, with their closest rows 11° apart and strains of up to 1.4%. From the bottom up, the repeat's layers of atoms around the C are 14 Mo / 14 Mo / 7 C / 12 Mo / 15 Ru, with 2.3, 1.4, 0.9 and 2.2 Å between their mean heights. The plane there that the fewest bonds between the leads' atoms cross has 63% as many as in the lower crystal, counting a bond as fading from 2.77 to 3.1 Å. Other forms, in r²SCAN: 1.12 (0.01 J/m² higher) and 1.15 (0.03 J/m² higher).", "r²SCAN": 1.19, "PBEsol": 1.15, "LAK": 1.25}, {"member": "W(110)", "note": "It has 7.1 per nm². 8:8 cells of Mo:W, with their closest rows 0° apart and strains of up to 0.3%. From the bottom up, the repeat's layers of atoms around the C are 8 Mo / 8 Mo / 4 C / 8 Mo / 8 W, with 2.3, 1.3, 1.3 and 2.3 Å between their mean heights. The plane there that the fewest bonds between the leads' atoms cross has 46% as many as in the lower crystal, counting a bond as fading from 2.82 to 3.15 Å. Other forms, in r²SCAN: 0.991 (0.08 J/m² higher) and 1.2 (0.11 J/m² higher).", "r²SCAN": 1.03, "PBEsol": 0.944, "LAK": 1.16, "PBEsol+SOC": 1.06}]}, {"quantity": "the least work of separation that was found, with the foreign atoms free to take either face, in J/m²", "methods_and_checks": ["Plane-wave DFT, at 0 K, with the other methods as single points. A join with foreign atoms is in the lowest form that was found with the conductors' faces free to rearrange, and not as a process would leave it. Leads of one conductor are aligned or twinned, so their clean join has no ordinary grain boundary and little or no resistance, whereas two conductors' has its own. Its values can differ twofold between nearly tied forms, or between repeats. The work of separation is the least that was found for a cut at the join, with the foreign atoms free to take any place on either face, so a fast crack may need more. The leads' atoms only relax after each such move, though that can rebuild a face. None comes from or goes to the bulk on parting, so the faces keep any vacancies of the join. Works of adhesion missed our lab check, on 12 similar pairs, nearly all with Cu. Clean cells at 0 K differed from the measurements, most of which were made hot, by 99% of their size on average (10 too high)."], "members": [{"member": "Cu(111)", "note": "It has 7.8 per nm². 11:14 cells of Mo:Cu, with their closest rows 4° apart and strains of up to 1.7%. From the bottom up, the repeat's layers of atoms around the C are 11 Mo / 11 Mo / 4 C / 10 Mo + 1 C / 1 C / 14 Cu / 14 Cu, with 2.2, 1.4, 1.0, 0.8, 1.5 and 2.1 Å between their mean heights. The plane there that the fewest bonds between the leads' atoms cross has 63% as many as in the lower crystal, counting a bond as fading from 2.77 to 3.09 Å.", "r²SCAN": 2.85, "PBEsol": 3.16, "RPBE": 2.13}, {"member": "C54 TiSi2(001)", "note": "It has 7.7 per nm². 4:11 cells of TiSi2:Mo, with their closest rows 13° apart and strains of up to 2.0%. From the bottom up, the repeat's layers of atoms around the C are 8 Si + 4 Ti / 10 Mo + 3 C / 3 C / 11 Mo / 11 Mo, with 2.2, 0.9, 1.5 and 2.2 Å between their mean heights. The plane there that the fewest bonds between the leads' atoms cross has 63% as many as in the lower crystal, counting a bond as fading from 2.8 to 3.12 Å. On parting, 5 Si + 1 Ti of the leads moved by over 1 Å (up to 1.6), and the work includes whatever that rebuilding gains.", "r²SCAN": 2.97, "PBEsol": 3.49, "RPBE": 2.59}, {"member": "Mo(110)", "note": "It has 7.1 per nm². From the bottom up, the repeat's layers of atoms around the C are 8 Mo / 8 Mo / 4 C / 8 Mo / 8 Mo, with 2.3, 1.3, 1.3 and 2.3 Å between their mean heights. The plane there that the fewest bonds between the leads' atoms cross has 41% as many as in the lower crystal, counting a bond as fading from 2.81 to 3.14 Å.", "r²SCAN": 5.27, "PBEsol": 5.66, "RPBE": 4.55}, {"member": "NiAl(110)", "note": "It has 7.5 per nm². 9:6 cells of Mo:NiAl, with their closest rows 16° apart and strains of up to 2.5%. From the bottom up, the repeat's layers of atoms around the C are 9 Mo / 9 Mo / 4 C / 9 Mo / 1 C / 6 Al + 6 Ni / 6 Al + 6 Ni, with 2.2, 1.2, 1.2, 1.0, 1.3 and 2.1 Å between their mean heights. The plane there that the fewest bonds between the leads' atoms cross has 69% as many as in the lower crystal, counting a bond as fading from 2.79 to 3.12 Å.", "r²SCAN": 3.29, "PBEsol": 3.36, "RPBE": 2.65}, {"member": "Ru(0001)", "note": "It has 7.2 per nm². 14:15 cells of Mo:Ru, with their closest rows 11° apart and strains of up to 1.4%. From the bottom up, the repeat's layers of atoms around the C are 14 Mo / 14 Mo / 7 C / 12 Mo / 15 Ru, with 2.3, 1.4, 0.9 and 2.2 Å between their mean heights. The plane there that the fewest bonds between the leads' atoms cross has 63% as many as in the lower crystal, counting a bond as fading from 2.77 to 3.1 Å. On parting, 3 Mo of the leads moved by over 1 Å (up to 1.3), and the work includes whatever that rebuilding gains.", "r²SCAN": 4.53, "PBEsol": 4.91, "RPBE": 3.82}, {"member": "W(110)", "note": "It has 7.1 per nm². 8:8 cells of Mo:W, with their closest rows 0° apart and strains of up to 0.3%. From the bottom up, the repeat's layers of atoms around the C are 8 Mo / 8 Mo / 4 C / 8 Mo / 8 W, with 2.3, 1.3, 1.3 and 2.3 Å between their mean heights. The plane there that the fewest bonds between the leads' atoms cross has 46% as many as in the lower crystal, counting a bond as fading from 2.82 to 3.15 Å.", "r²SCAN": 5.15, "PBEsol": 5.53, "RPBE": 4.46}], "agreement": {"margin": 0.05, "all methods": {"on_each_member's_sign": {"agree": 6, "disagree": 0}, "on_each_pair's_order": {"agree": 14, "disagree": 1}}, "PBEsol against r²SCAN": {"on_each_member's_sign": {"agree": 6, "disagree": 0}, "on_each_pair's_order": {"agree": 14, "disagree": 1}, "mean_difference": 0.342, "mean_absolute_difference_as_percent_of_the_mean_size": 8.5, "mean_absolute_difference_in_changes_between_members_as_percent_of_their_mean_size": 12.5}, "RPBE against r²SCAN": {"on_each_member's_sign": {"agree": 6, "disagree": 0}, "on_each_pair's_order": {"agree": 15, "disagree": 0}, "mean_difference": -0.643, "mean_absolute_difference_as_percent_of_the_mean_size": 16.0, "mean_absolute_difference_in_changes_between_members_as_percent_of_their_mean_size": 9.9}}}]}